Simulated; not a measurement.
{"material": "amorphous Si₆₆Ca₃₄ oxynitride with 26% N", "nominal_atomic_percent": {"Ca": 13.77, "N": 15.47, "O": 44.03, "Si": 26.73}, "how_its_cells_were_made": "The learned potential PET-MAD-S 1.6 cooled 6 melts of about 103 atoms (starting temperature 3500 to 4200 K) at 78 to 92 K/ps, with its pressure corrected to DFT's, to 45% of their starting temperature, and then to 300 K in a few ps. VASP, in r²SCAN+rVV10 without spin, then relaxed each glass's atoms and volume at 0 K. Springs kept the hot anions from pairing. So fast a quench leaves more disorder than a real glass has, and the composition may really crystallise or unmix.", "cell": "Number 2 of 6. One cell's values scatter about the glass's.", "atoms_in_the_cell": {"Ca": 14, "N": 16, "O": 46, "Si": 28}, "structure": {"method": "A learned potential's quench, last relaxed in r²SCAN+rVV10 by our DFT code.", "cubic_cell_side_angstrom": 10.999, "positions_angstrom": {"Ca": [[5.59, 7.66, 1.57], [8.03, 1.31, 4.42], [10.82, 3.63, 9.29], [0.86, 8.38, 2.79], [3.85, 9.3, 4.51], [7.42, 3.35, 7.29], [2.84, 4.92, 1.12], [2.18, 0.86, 2.53], [9.93, 1.85, 1.64], [6.24, 8.46, 8.09], [6.09, 5.49, 3.98], [2.17, 7.42, 7.13], [2.46, 0.71, 7.63], [4.51, 2.72, 5.15]], "N": [[8.9, 10.63, 6.58], [1.04, 5.49, 6.4], [7.7, 6.58, 0.49], [8.43, 4.11, 9.89], [9.11, 8.04, 2.56], [3.6, 5.04, 5.54], [7.47, 10.0, 1.13], [4.37, 7.16, 10.64], [6.59, 2.19, 9.1], [8.25, 8.21, 5.3], [2.17, 3.27, 7.66], [4.02, 2.6, 1.37], [5.82, 9.6, 6.03], [7.23, 10.08, 3.6], [4.51, 6.6, 7.82], [10.49, 4.29, 4.38]], "O": [[1.88, 3.11, 5.03], [3.93, 0.58, 5.68], [5.91, 7.78, 4.01], [2.57, 7.42, 4.5], [6.31, 1.49, 5.98], [0.47, 0.63, 6.13], [5.65, 3.42, 3.39], [1.9, 5.02, 3.32], [2.2, 7.35, 1.24], [9.88, 8.1, 7.44], [8.02, 6.68, 8.74], [10.47, 6.85, 4.62], [6.29, 5.1, 6.13], [10.3, 1.33, 8.32], [3.57, 4.77, 9.7], [1.01, 10.71, 9.51], [0.91, 4.97, 10.83], [9.2, 2.28, 6.18], [2.95, 9.37, 10.51], [5.08, 0.56, 10.69], [8.15, 1.43, 0.07], [0.84, 2.65, 2.62], [0.99, 10.1, 1.26], [3.57, 2.18, 9.51], [10.45, 7.27, 0.29], [2.55, 0.78, 0.32], [8.58, 3.15, 2.93], [9.78, 5.43, 1.95], [1.69, 7.29, 9.68], [2.09, 9.62, 6.59], [6.08, 5.33, 9.66], [6.23, 1.2, 2.37], [6.55, 3.31, 0.76], [1.79, 10.29, 4.05], [10.93, 1.82, 10.68], [10.56, 6.05, 8.95], [4.19, 5.98, 2.87], [10.79, 9.23, 5.25], [4.74, 3.81, 7.58], [4.78, 9.88, 2.32], [9.36, 5.57, 6.68], [4.99, 0.16, 8.01], [8.28, 5.75, 3.91], [7.0, 10.46, 9.48], [9.59, 10.92, 2.75], [9.53, 10.48, 10.25]], "Si": [[8.98, 7.25, 4.1], [3.48, 3.54, 8.63], [6.76, 8.93, 4.79], [5.38, 0.21, 6.36], [8.55, 9.73, 2.5], [0.98, 3.72, 3.79], [10.62, 5.5, 5.58], [2.83, 7.78, 10.84], [1.79, 10.39, 10.94], [6.21, 10.59, 2.26], [9.89, 0.95, 6.75], [7.41, 2.84, 10.42], [4.64, 6.04, 9.45], [9.43, 9.13, 6.2], [8.02, 10.82, 10.74], [3.88, 1.63, 0.03], [2.1, 4.23, 6.27], [5.61, 2.7, 1.95], [5.9, 0.71, 9.26], [7.63, 5.62, 10.09], [0.44, 6.39, 10.31], [9.17, 6.81, 1.23], [3.09, 5.96, 4.06], [1.06, 10.21, 5.49], [9.43, 6.63, 7.93], [10.62, 0.59, 9.73], [4.84, 5.3, 6.77], [9.25, 4.55, 3.22]]}}, "density": {"method": "The volume that VASP's r²SCAN+rVV10 gave after the learned potential's quench.", "known_error": "It was 4% from the measured density (root mean square) in 45 oxide glasses and dense films.", "g_per_cm3": 2.88}, "thermal_conductivity": {"method": "Calculated by the harmonic theory of Allen and Feldman, in r²SCAN+rVV10 without spin, by our plane-wave PAW DFT code. That relaxed the cell's atoms again at its volume, to 0.003 eV/Å, and found its force constants by perturbation theory, at 500 eV and Γ. They were interpolated to 4×4×4 wavevectors, with the long-ranged forces of the Born charges. A mode's diffusivity sums its couplings to the others by the heat flux, and we gave that sum's delta function a Gaussian's standard deviation of 1.4 meV, which is four spacings of the lower half of the modes. The modes have Bose–Einstein statistics, and the structure is frozen at every temperature. Anharmonicity, the long free paths of sound waves, any electrons' heat and a film's interfaces are left out.", "known_error": "It usually reads low, and it failed its check on films. For about 55 bulk oxide glasses at room temperature, it gave a median 0.8 of the measured value, and 0.65 to 1.1 for eight in ten. About a quarter of those were measured as diffusivities, which we multiplied by our own heat capacities. For 19 oxide and nitride films the median was 0.8 too, but that range was 0.5 to 1.6, and it predicted the changes between one laboratory's films no better than assuming none. In–Zn and In–Ga–Zn oxides read 0.45 to 0.75, and no oxide of Hf or Zr could be checked. Other temperatures are nearly unchecked, and the cold values can be much lower still, as Si₃N₄'s was at 100 K.", "at_300_k_w_per_m_k": 0.912, "along_x_y_and_z_at_300_k_w_per_m_k": [0.889, 0.894, 0.952], "by_temperature_w_per_m_k": {"100 K": 0.463, "150 K": 0.641, "200 K": 0.762, "250 K": 0.848, "300 K": 0.912, "400 K": 0.997, "500 K": 1.05, "600 K": 1.08}}, "dielectric_response": {"method": "Perturbation theory in r²SCAN+rVV10 by our DFT code, on a shifted 2×2×2 mesh, with the ions' part from the harmonic modes at Γ. One soft mode can dominate that part in a cell.", "known_error": "These weren't themselves checked against measurements. In 356 oxide cells both constants were a median 2% above those of a method in VASP, whose static constant erred by about 25% against measured oxides. That one was 1.6 to 1.8 times too high for five of nine films with much La or Zr, and only 0.4 to 0.6 of the four highest measured constants, those of Nb₂O₅, SrTa₂O₆, LaLuO₃ and a bismuth borate.", "electronic_dielectric_constant": 2.98, "static_dielectric_constant": 9.7, "mean_born_charges_e": {"Ca": 2.41, "N": -2.15, "O": -1.85, "Si": 3.07}}, "run_times": ["r²SCAN+rVV10 relaxation, perturbation theory with a field and Allen–Feldman sums in our DFT code (104 atoms): 451 s on 16 vCPUs (AMD EPYC)."]}